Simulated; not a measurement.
{"formula": "Ti3NbSb", "space_group": "P-1", "property": "Mössbauer parameters", "of": {"nucleus": "121Sb"}, "method": {"name": "r²SCAN", "program": "dft", "known_error": "In our tests its isomer shifts missed 16 measured ones by 0.5 mm/s on average, and its quadrupole couplings missed 83 measured ones of various elements, three of them Sb's, by 10% in the median."}, "notes": ["The parameters are for atoms at rest. Velocities are for the γ ray of 37.13 keV. The coupling is eQVzz, for the ground level's tabulated quadrupole moment Q of −543 mb (Stone, IAEA, INDC(NDS)-0833, 2021).", "The hyperfine field rests on the calculated magnetic order, leaves out its orbital and dipolar parts, and isn't given as a value. At Sb in Pd₂MnSb it was 15% too large (Phys. Rev. C 13, OSTI 7362589).", "The isomer shift is against InSb, from the density at the nucleus by a straight line that is fitted to the measured shifts of 16 sites. In our tests that line put InSb itself at +0.47 mm/s, and not at zero. How well it ranks similar crystals hasn't been tested.", "Spin–orbit coupling is left out, which can move the gradients at and beside Sb. In our tests it moved some heavy elements' by next to nothing, and Bi's in Bi₂Se₃ by over half.", "The gradients are those of the magnetic state, whose order, uneven filling of the orbitals or slight distortion can give a site a gradient or an asymmetry that the structure's symmetry forbids."], "caution": "The crystal's structure or ground state is in some doubt; see the notes after the results.", "values": {"sites": {"Sb": {"isomer_shift_mm_per_s": 2.49, "quadrupole_coupling_mm_per_s": -1.37, "Vzz_1e21_V_per_m2": 3.12, "asymmetry": 0.28, "Vzz_axis": "at 74° to its shortest bond (to Ti)", "contact_hyperfine_field_T": null}}}, "structure": {"cell": {"a": 4.939, "b": 5.698, "c": 6.939, "alpha": 79.4, "beta": 70.35, "gamma": 81.89}, "sites": [["Ti", "2i", 0.1391, 0.2908, 0.6145], ["Ti", "2i", 0.3805, 0.0987, 0.2032], ["Ti", "2i", 0.444, 0.6062, 0.1874], ["Nb", "1a", 0, 0, 0], ["Nb", "1c", 0, 0.5, 0], ["Sb", "2i", 0.2434, 0.7754, 0.6014]], "relaxed_in": "r²SCAN", "starting_structure": "a calculated one from the Alexandria database"}, "ground_state": {"method": "r²SCAN", "program": "dft", "energy_above_hull_meV_per_atom": 62, "magnetic_order": "antiferromagnetic", "kind_of_order_is_decided_in_this_method": false}, "notes_on_the_results": {"notes": ["At Sb the calculation gives a contact hyperfine field of size 0.4 T.", "By Löwdin's projections, Sb's valence shell holds 1.50 s and 3.85 p electrons, of which the p orbital along the axis of Vzz holds 1.27 electrons, and the two across it 1.29 each on average. These counts move charge from anions to cations, so they compare only between sites with like neighbours, and to about 0.03 electron. In our tests an imbalance of under 0.2 electron followed the gradient poorly. In a few test crystals an s electron was worth about −19 mm/s of shift, and a p electron +1.", "The remaining notes are on the crystal's structure and ground state.", "The magnetic order is undecided, since the lowest states are too close to rank with confidence. Only some starts reach its moments, and DFT often gives such a metal moments that the real one lacks, so this one's may not be real."]}, "run_times": {"this_property": ["r²SCAN single point with electric field gradients, 2 runs (20 atoms, spin-polarised): 5.3 min (280 k-points) and 9.3 min (576 k-points) on 16 vCPUs (AMD EPYC).", "r²SCAN single point (20 atoms, 288 k-points, spin-polarised): 7.2 min on 16 vCPUs (AMD EPYC).", "Together these used 5.8 vCPU-hours."]}}